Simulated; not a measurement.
{"series": "O between the atoms in AlAs, at each charge, as a scatterer of heat", "what_changes": "the charge", "about": "These values are gathered from the members' own records, and the series may have further members that aren't given here. A pair of members is compared in the methods that have both. The methods disagree on it if two put it in opposite orders, each by more than any stated margin, and it's otherwise too close to tell if one is within that margin. Signs are counted likewise. A percentage is null where the mean size is within the margin. Agreement between methods doesn't show that they're right.", "quantities": [{"quantity": "the thermal resistivity that 1e20 defects per cm³ add at 300 K, in m K/kW", "methods_and_checks": ["Each value is from VASP's force constants in that method, our T-matrix for one defect, and phono3py's Boltzmann equation, with our own sum over the three lowest branches. HSE06 and PBEsol take part of their force constants from r²SCAN, so the three aren't independent. Scattering by free carriers is left out, and for dopants that give them the measured added resistivity is typically four times r²SCAN's. For other impurities r²SCAN's is typically off by a factor of 1.6, either way. Both missed our pass mark of 1.5. Defects nearly always lower the conductivity, so the tally of signs says little here."], "members": [{"member": "a charge of 0", "note": "It's rough in r²SCAN and PBEsol, for a reason that its own record gives.", "r²SCAN": 12.5, "PBEsol": 11.3}, {"member": "a charge of −2", "r²SCAN": 19.7, "HSE06": 19.6, "PBEsol": 20.2}], "agreement": {"all methods": {"on_each_member's_sign": {"agree": 2, "disagree": 0}, "on_each_pair's_order": {"agree": 1, "disagree": 0}}, "PBEsol against r²SCAN": {"on_each_member's_sign": {"agree": 2, "disagree": 0}, "on_each_pair's_order": {"agree": 1, "disagree": 0}, "mean_difference": -0.35, "mean_absolute_difference_as_percent_of_the_mean_size": 5.3, "mean_absolute_difference_in_changes_between_members_as_percent_of_their_mean_size": 23.6}}}, {"quantity": "the fall in the conductivity, as a mean over directions, at 300 K with 1e20 defects per cm³, in per cent", "methods_and_checks": ["Each value is from VASP's force constants in that method, our T-matrix for one defect, and phono3py's Boltzmann equation, with our own sum over the three lowest branches. HSE06 and PBEsol take part of their force constants from r²SCAN, so the three aren't independent. Scattering by free carriers is left out, and for dopants that give them the measured added resistivity is typically four times r²SCAN's. For other impurities r²SCAN's is typically off by a factor of 1.6, either way. Both missed our pass mark of 1.5. Defects nearly always lower the conductivity, so the tally of signs says little here."], "members": [{"member": "a charge of 0", "note": "It's rough in r²SCAN and PBEsol, for a reason that its own record gives.", "r²SCAN": 55.6, "PBEsol": 44.3}, {"member": "a charge of −2", "r²SCAN": 66.3, "HSE06": 66.1, "PBEsol": 58.8}], "agreement": {"margin": 1.0, "all methods": {"on_each_member's_sign": {"agree": 2, "disagree": 0}, "on_each_pair's_order": {"agree": 1, "disagree": 0}}, "PBEsol against r²SCAN": {"on_each_member's_sign": {"agree": 2, "disagree": 0}, "on_each_pair's_order": {"agree": 1, "disagree": 0}, "mean_difference": -9.4, "mean_absolute_difference_as_percent_of_the_mean_size": 15.4, "mean_absolute_difference_in_changes_between_members_as_percent_of_their_mean_size": 35.5}}}]}